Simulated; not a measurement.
{"formula": "GaTeCl", "space_group": "Pnnm", "property": "point defect", "of": {"defect": "Mg on Ga's site"}, "method": {"name": "r²SCAN+rVV10 supercell at one k-point, searched from several starting structures in PBEsol, corrected for its size, and set against HSE06's band edges", "program": "VASP 6.6.1, with our DFT code for the band edges and the permittivity, and pydefect 0.10.1 for the correction", "known_error": "Twenty-four acceptors' levels were 0.26 eV from measured ones on average, and mostly too deep, and localised holes were up to 0.8 eV too deep; formation energies were 0.5 eV off for Schottky and Frenkel pairs, nearly all in halides, and a like calculation of neutral oxygen vacancies was 0.8 eV off."}, "notes": ["Charges from +1 to −1 were calculated, in a supercell of 48 atoms whose images lie 10.0 Å apart. There, at one mean-value k-point, away from Γ, VASP relaxed nine defect structures with PBEsol, and then, with r²SCAN+rVV10, the best at each charge that the defect held. A relaxation stops, often at its first step in the second functional, once it is predicted to gain under 4 meV more in the first or 8 meV in the second, and that gain is counted. One that runs out of steps may have up to 50 meV left. The size correction (after Kumagai and Oba) uses a static permittivity of 5.5 to 11.6 by axis.", "Cl₂ is taken as no richer than at 1000 K and 1 bar, and all else is at 0 K.", "The remaining notes are on the crystal's structure and ground state.", "The gap in r²SCAN+rVV10 is typically 20 to 30% too narrow, by our tests.", "With spin–orbit coupling a gap in r²SCAN+rVV10 is usually too narrow, so it needn't be nearer the real one than the gap without."], "caution": "Some of these results are doubtful; see the notes after them.", "structure": {"cell": {"a": 5.847, "b": 14.401, "c": 4.086}, "sites": [["Ga", "4g", 0.0168, 0.1875, 0], ["Te", "4g", 0.2417, 0.3455, 0], ["Cl", "4g", 0.2622, 0.0727, 0]], "relaxed_in": "r²SCAN+rVV10", "starting_structure": "a measured one from the Crystallography Open Database"}, "values": {"host_band_gap_eV": 3.03, "stable_charges": [0, -1], "further_charges_may_be_stable": true, "transition_levels": [{"charges": "0/-1", "above_valence_band_eV": 0.94, "below_conduction_band_eV": 2.09, "kind": "hole localised at the defect"}], "formation_energy_with_fermi_level_at_valence_band_top_eV": {"0": 2.12, "-1": 3.06}, "formation_energy_with_fermi_level_in_mid_gap_eV": 1.54, "growth_for_these_energies": {"favours_the_defect": "most", "chemical_potentials_from_elements_at_0_K_eV": {"Mg": -3.28, "Ga": -0.88}, "in_equilibrium_with": ["solid Ga₂Te₅ from the Materials Project", "solid MgCl₂ from the Materials Project", "solid Ga₂Te₃ from the Materials Project"]}, "unpaired_electrons": {"0": 1, "-1": 0}, "capture_of_a_carrier": {"charge_before": 0, "captures": "electron", "zero_phonon_line_eV": 2.09, "relaxation_energy_eV": 1.25, "mean_phonon_energy_meV": 15, "huang_rhys_factor": 83.6, "classical_barrier_to_nonradiative_capture_eV": 0.14, "emission_peak_if_radiative_eV": 0.85, "emission_width_at_300_K_eV": 0.61}}, "ground_state": {"method": "r²SCAN+rVV10", "program": "our DFT code", "energy_above_hull_meV_per_atom": 0, "magnetic_order": "none"}, "notes_on_the_results": {"notes": ["Aligned by the mean electrostatic potential, HSE06's valence-band top lies 0.25 eV below r²SCAN+rVV10's, and its conduction-band bottom 0.26 eV above r²SCAN+rVV10's, whose gap is 2.52 eV with the supercell's settings. These values leave out spin–orbit coupling, which narrows the ground state's gap by 0.16 eV. Unless it is said below, a deep level stays put while those edges move, so its depth changes by that edge's shift.", "At the level (0/−1) the hole is localised on a single Te (one with 2 Ga and 1 Mg neighbours). Its energy is taken from the orbital that it empties, in the distorted cell with that orbital filled, since r²SCAN would spread it out, and moves with the valence-band top from r²SCAN to HSE06. It isn't known whether the defect can turn positive, since no starting structure put a second hole into the first one's distortion.", "At a charge of −1, it has 1 Cl at 2.24 Å and 3 Te at 2.79 Å, where Ga had 1 Cl at 2.19 Å and 3 Te at 2.64 Å. At a charge of 0 the defect has the localised hole. 68% of its orbital is on one Te, with 18% on one Cl nearby. The Te's 2 bonds to Ga, of 2.60 Å, lengthen by 0.04 Å, and its bond to Mg, of 2.79 Å, lengthens by 0.89 Å. The Te moves 0.19 Å relative to those neighbours.", "At a charge of 0 the defect can capture an electron from the conduction-band bottom, which frees 2.09 eV. The atoms then move, by 11.4 amu^½ Å in mass-weighted distance, and give 1.25 eV to phonons, so the emission peaks at 0.85 eV. Of that relaxation, 0.23 eV is the correction for the cell's size, mostly for the ions' polarisation beyond it. The motion and its forces are only those within the cell. By the forces that set off that motion, the phonons' mean energy is 15 meV, and so the Huang–Rhys factor is 84. That makes the band 0.32 eV wide at half its height in the cold, and 0.61 eV at 300 K. The two states' parabolas cross 0.14 eV up, which is the classical barrier to capture without light. Any error in HSE06's gap passes into these energies. Stiff modes rule the phonons' mean energy, so the Huang–Rhys factor is a lower bound. In our tests in GaN, this method's emission peaks were 0.15 to 0.9 eV too low.", "Only the nearest neighbours are listed, so longer bonds may be left out. HSE06 often makes so wide a gap too narrow, by a few tenths of an eV or, in the widest, by over 2 eV, so levels may lie further from one edge or both than is given, and one just inside the true gap may be missed. The edges' error also passes into the formation energies of charged states, and of those with a shallow or localised carrier.", "The remaining notes are on the crystal's structure and ground state.", "Learned potentials relaxed some other structures of this formula and put them higher, and DFT didn't calculate them, so one may still be lower."]}, "run_times": {"this_property": ["Our DFT code, r²SCAN single point, 2 runs (12 atoms): 10 s (24 k-points) and 18 s (112 k-points) on 4 vCPUs (AMD EPYC).", "Our DFT code, r²SCAN single point with band energies (12 atoms, 24 k-points, bands at 58 k-points): 9 s on 16 vCPUs (AMD EPYC).", "Our DFT code, r²SCAN single point with band energies, 2 runs (12 atoms, 24 k-points): 8 s (bands at 7 k-points) and 17 s (bands at 27 k-points) on 4 vCPUs (AMD EPYC).", "Our DFT code, HSE06 single point with band energies (12 atoms, 24 k-points, bands at 2 k-points): 72 s on 16 vCPUs (AMD EPYC).", "Our DFT code, r²SCAN single point with band energies (12 atoms, 64 k-points, bands at 4 k-points): 17 s on 4 vCPUs (Intel Xeon).", "Our DFT code, r²SCAN DFPT Γ-point phonons, permittivity and Born charges with their ground state (12 atoms, 48 k-points, 210-point k-mesh for the density and further k-points of its own for the field's response): 1.7 min on 16 vCPUs (AMD EPYC).", "pydefect, finite-size charge corrections, 16 runs: 2 to 5 s each on 4 vCPUs (AMD EPYC), summing to 45 s.", "Its runs, timed or not, include those on the perfect crystal, and any on an element, but not those behind its hull of competing phases."]}}